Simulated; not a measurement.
{"material": "amorphous Ta₅₀Ti₃₅Bi₁₅ oxide", "nominal_atomic_percent": {"Bi": 4.72, "O": 68.5, "Ta": 15.75, "Ti": 11.02}, "how_its_cells_were_made": "The learned potential PET-MAD-S 1.6 cooled 6 melts of about 99 atoms (starting temperature 3800 to 4300 K) at 83 to 96 K/ps, with its pressure corrected to DFT's, to 45% of their starting temperature, and then to 300 K in a few ps. VASP, in r²SCAN+rVV10 without spin, then relaxed each glass's atoms and volume at 0 K. Springs kept the hot anions from pairing. So fast a quench leaves more disorder than a real glass has, and the composition may really crystallise or unmix.", "cell": "Number 5 of 6. One cell's values scatter about the glass's.", "atoms_in_the_cell": {"Bi": 5, "O": 67, "Ta": 15, "Ti": 11}, "structure": {"method": "A learned potential's quench, last relaxed in r²SCAN+rVV10 by our DFT code.", "cubic_cell_side_angstrom": 11.178, "positions_angstrom": {"Bi": [[1.12, 2.09, 1.95], [4.29, 0.09, 3.63], [10.02, 0.49, 8.3], [7.26, 4.44, 3.77], [9.43, 7.54, 1.85]], "O": [[10.3, 4.55, 5.16], [10.85, 0.82, 1.04], [7.21, 6.69, 4.81], [3.77, 3.26, 10.31], [4.38, 0.2, 1.37], [9.01, 4.96, 2.53], [3.32, 11.1, 6.79], [9.65, 11.12, 4.05], [10.89, 6.7, 3.28], [3.01, 0.9, 10.61], [1.58, 6.96, 11.15], [0.49, 2.84, 8.42], [3.12, 5.33, 0.93], [7.89, 5.45, 9.19], [2.08, 4.72, 9.36], [8.03, 10.64, 8.39], [5.99, 2.67, 7.11], [10.58, 10.2, 9.89], [10.88, 9.28, 1.64], [11.16, 5.75, 7.65], [9.29, 4.06, 7.81], [4.25, 6.7, 2.59], [3.81, 2.83, 1.9], [8.37, 9.35, 0.82], [3.12, 9.46, 3.86], [5.82, 4.41, 9.13], [1.76, 0.17, 2.89], [10.62, 5.29, 10.49], [5.98, 1.81, 10.88], [5.96, 4.38, 2.08], [1.36, 0.49, 8.71], [5.74, 0.35, 8.17], [2.73, 6.48, 5.22], [4.57, 8.45, 0.64], [2.04, 7.65, 2.62], [10.63, 2.08, 6.1], [3.84, 2.58, 5.41], [5.14, 7.9, 5.0], [2.36, 9.47, 0.9], [0.4, 9.27, 4.31], [10.71, 2.66, 3.38], [8.82, 8.59, 3.61], [5.9, 9.93, 3.3], [6.88, 7.69, 2.23], [7.02, 4.84, 6.46], [4.94, 5.01, 4.46], [6.87, 7.48, 10.59], [7.67, 9.54, 5.59], [10.08, 7.69, 5.97], [8.48, 0.48, 10.84], [1.24, 3.01, 11.01], [0.6, 4.57, 1.72], [7.79, 2.14, 8.93], [8.32, 1.1, 6.21], [9.86, 7.51, 8.81], [1.4, 8.69, 7.56], [10.33, 10.25, 6.74], [6.0, 10.25, 10.77], [4.23, 5.14, 7.04], [5.61, 0.4, 5.62], [4.35, 6.28, 9.64], [3.36, 2.54, 8.02], [7.94, 2.35, 3.85], [2.59, 4.32, 3.64], [3.52, 9.74, 9.42], [1.61, 4.11, 6.3], [6.13, 7.15, 7.64]], "Ta": [[3.25, 4.41, 5.46], [11.01, 3.79, 6.86], [10.68, 4.89, 3.31], [1.39, 9.55, 2.66], [4.15, 4.68, 2.48], [7.29, 3.74, 8.07], [7.08, 11.02, 6.68], [6.87, 0.56, 9.8], [2.08, 2.29, 9.42], [6.82, 8.44, 4.0], [2.38, 10.22, 8.07], [9.5, 1.68, 4.55], [9.88, 10.58, 0.35], [1.25, 5.08, 11.12], [9.91, 9.39, 5.11]], "Ti": [[6.55, 8.71, 0.62], [5.88, 6.22, 6.07], [3.86, 10.16, 0.07], [6.17, 6.4, 9.29], [4.55, 1.61, 6.82], [3.9, 4.68, 8.91], [4.3, 1.97, 0.35], [11.06, 7.59, 7.46], [3.04, 7.35, 1.09], [9.71, 5.69, 8.99], [3.49, 7.57, 4.1]]}}, "density": {"method": "The volume that VASP's r²SCAN+rVV10 gave after the learned potential's quench.", "known_error": "It was 4% from the measured density (root mean square) in 45 oxide glasses and dense films.", "g_per_cm3": 6.37}, "thermal_conductivity": {"method": "Calculated by the harmonic theory of Allen and Feldman, in r²SCAN+rVV10 without spin, by our plane-wave PAW DFT code. That relaxed the cell's atoms again at its volume, to 0.003 eV/Å, and found its force constants by perturbation theory, at 500 eV and Γ. They were interpolated to 4×4×4 wavevectors, with the long-ranged forces of the Born charges. A mode's diffusivity sums its couplings to the others by the heat flux, and we gave that sum's delta function a Gaussian's standard deviation of 1.1 meV, which is four spacings of the lower half of the modes. The modes have Bose–Einstein statistics, and the structure is frozen at every temperature. Anharmonicity, the long free paths of sound waves, any electrons' heat and a film's interfaces are left out.", "known_error": "It usually reads low, and it failed its check on films. For about 55 bulk oxide glasses at room temperature, it gave a median 0.8 of the measured value, and 0.65 to 1.1 for eight in ten. About a quarter of those were measured as diffusivities, which we multiplied by our own heat capacities. For 19 oxide and nitride films the median was 0.8 too, but that range was 0.5 to 1.6, and it predicted the changes between one laboratory's films no better than assuming none. In–Zn and In–Ga–Zn oxides read 0.45 to 0.75, and no oxide of Hf or Zr could be checked. Other temperatures are nearly unchecked, and the cold values can be much lower still, as Si₃N₄'s was at 100 K.", "at_300_k_w_per_m_k": 0.656, "along_x_y_and_z_at_300_k_w_per_m_k": [0.655, 0.64, 0.672], "by_temperature_w_per_m_k": {"100 K": 0.323, "150 K": 0.446, "200 K": 0.538, "250 K": 0.605, "300 K": 0.656, "400 K": 0.721, "500 K": 0.758, "600 K": 0.782}}, "dielectric_response": {"method": "Perturbation theory in r²SCAN+rVV10 by our DFT code, on a shifted 2×2×2 mesh, with the ions' part from the harmonic modes at Γ. One soft mode can dominate that part in a cell.", "known_error": "These weren't themselves checked against measurements. In 356 oxide cells both constants were a median 2% above those of a method in VASP, whose static constant erred by about 25% against measured oxides. That one was 1.6 to 1.8 times too high for five of nine films with much La or Zr, and only 0.4 to 0.6 of the four highest measured constants, those of Nb₂O₅, SrTa₂O₆, LaLuO₃ and a bismuth borate.", "electronic_dielectric_constant": 4.52, "static_dielectric_constant": 22.0, "mean_born_charges_e": {"Bi": 4.59, "O": -2.55, "Ta": 6.28, "Ti": 4.9}}, "run_times": ["r²SCAN+rVV10 relaxation, perturbation theory with a field and Allen–Feldman sums in our DFT code (98 atoms): 602 s on 16 vCPUs (AMD EPYC)."]}